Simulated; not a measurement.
{"formula": "Cu2Ga2SeS3", "space_group": "C2", "property": "core-level shift in X-ray photoemission", "of": {"line": "Cu 2p", "reference": "copper, in space group 225"}, "method": {"name": "r²SCAN without spin–orbit coupling, with a core electron taken out of one atom in a supercell of 48 atoms, and the valence electrons relaxed (ΔSCF). Our own script subtracts the reference crystal's result", "program": "VASP 6.6.1, with our DFT code and pydefect 0.10.1 for a charged supercell's images", "known_error": "In our tests on 31 lines of mostly covalent crystals with a gap and no oxygen or halogen, it missed the measured shifts by 0.3 eV on average, usually too high, and by about 0.9 in diamond, AlN and ZnS, while in ionic oxides most shifts were about 1 eV too high."}, "notes": ["The hole leaves the supercell charged. The screening part includes a correction of +0.27 eV for its periodic images, with the electrons' permittivity of 7.8 to 7.9 that our DFT code gives in r²SCAN.", "Counted from the valence band's top, as the known error's measurements of such crystals are too, a shift tells as much of that top as of the atom's charge. Counted from the Fermi level, as most spectra are, the line would lie higher by up to that top's real distance from the conduction band. The top is r²SCAN's, whose error differs between kinds of state, so a small shift between two crystals with unlike tops may be the functional's.", "A positive shift is a higher binding energy than the reference's. The initial-state part is from the level's depth in the ground state, and the screening part is positive where the hole is screened less well than in the reference. Satellites, vibrations and surfaces are left out.", "The level's depth is from the crystal's own cell, and the screening part from two runs of the supercell with the same settings, with the hole and without. There the hole's atom is a species of its own, and the others may have softer PAW files.", "The reference was calculated at its measured structure.", "The remaining notes are on the crystal's structure and ground state.", "r²SCAN puts Cu's and Ag's filled d levels too high, so such a compound's gap is typically 0.6 to 1.1 eV too narrow, and can close."], "values": {"binding_energy_from_the_valence_band_top_eV": 932.38, "binding_energy_shift_eV": -0.32, "initial_state_part_eV": -1.36, "screening_part_eV": 1.05, "counted_from": "the valence band's top", "reference_counted_from": "the Fermi level"}, "structure": {"cell": {"a": 11.926, "b": 5.38, "c": 5.397, "beta": 116.67}, "sites": [["Cu", "4c", 0.1324, 0, 0.8679], ["Ga", "4c", 0.1267, 0.4804, 0.3825], ["Se", "2a", 0, 0.7444, 0], ["S", "2b", 0, 0.2353, 0.5], ["S", "4c", 0.2498, 0.2355, 0.2522]], "relaxed_in": "r²SCAN", "starting_structure": "a calculated one from the Open Quantum Materials Database"}, "ground_state": {"method": "r²SCAN", "program": "our DFT code", "energy_above_hull_meV_per_atom": 5, "magnetic_order": "none"}, "run_times": {"this_property": ["Our DFT code, r²SCAN DFPT permittivity and Born charges with their ground state (8 atoms, 200 k-points, 8×8×8 k-mesh for the density and further k-points of its own for the field's response): 62 s on 16 vCPUs (AMD EPYC).", "pydefect, image-charge correction: 1 s on 4 vCPUs (AMD EPYC).", "Its runs, timed or not, include those on its reference."]}}